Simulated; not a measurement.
{"formula": "BaSrMnSe3", "space_group": "Pnma", "property": "lattice thermal conductivity", "of": {"temperature_K": 600}, "method": {"name": "the phonons' Boltzmann equation with three-phonon, four-phonon and isotope scattering but none by spins, and wave-like tunnelling between branches, on forces from r²SCAN+rVV10", "program": "The DFT code, phono3py 4.13 and FourPhonon 1.3, with our own scripts for the force constants", "known_error": "In our test of r²SCAN near 300 K on 44 crystals that are bonded in three dimensions, it lay typically 13% above single crystals' measured values and 50% above polycrystals', and one in ten was off by a factor of 2. None of those was a metal or a magnet, or held hydrogen."}, "notes": ["Ba and Sr are ordered here on sites with like surroundings, over which a real sample may mix them at random. The conductivity is the ordered model's. Scattering by disorder is left out, so the disordered alloy's may be several times lower, above all where it mixes unlike masses.", "The conductivity is a mean over directions, for the perfect lattice as it is at 0 K, whether or not that survives to this temperature.", "The force constants were fitted to the forces in 30 randomly displaced supercells, with Born charges found by perturbation theory with PBEsol+U, on the crystal as relaxed in that, with a U of 3.9 eV on Mn.", "The strongest bonds set the cubic forces' share, which says little of a loosely held atom.", "The carriers' medians are weighted by the heat that each mode carries, and that of the free path needn't be the product of the other two. These medians follow whichever modes still carry the heat, so more scattering can raise them.", "Branches are counted from the lowest at each wavevector.", "The phonons' mesh has 273 wavevectors, and a listed mode's share of the heat is that of all its equivalent wavevectors together. The modes nearest Γ also stand for the longer waves that the mesh misses, so their shares, and those of the lowest frequencies, depend on the mesh. The four-phonon rates are sampled at random, so the lifetime and share of a mode that is scattered mostly that way can be far off.", "Tunnelling between branches is in the conductivity, and is left out of the shares of the heat and of the medians.", "An element's sites are numbered in the order in which the structure lists them.", "The heat capacity and the diffusivity too are the vibrations' alone.", "Wavevectors q are in the reciprocal axes of the conventional cell.", "The remaining notes are on the crystal's structure and ground state.", "Without a U, the gap in r²SCAN+rVV10 of a compound with moments on an open d shell can be several times too narrow.", "r²SCAN+rVV10 can choose the wrong magnetic order, or give one to a crystal that really has none."], "caution": "The crystal's structure or ground state is in some doubt; see the notes after the results.", "values": {"conductivity_W_per_m_K": 0.8, "conductivity_by_axis_W_per_m_K": {"a": 0.59, "b": 1.1, "c": 0.66}, "isotopically_pure_conductivity_W_per_m_K": 0.81, "conductivity_in_100_nm_grains_W_per_m_K": 0.73, "conductivity_by_axis_within_one_100_nm_grain_W_per_m_K": {"a": 0.55, "b": 1.0, "c": 0.59}, "frequency_below_which_heat_is_carried_in_100_nm_grains_cm-1": {"50%": 46, "90%": 108}, "percent_of_heat_by_the_lowest_three_branches_in_100_nm_grains": 41, "lattice_thermal_diffusivity_mm2_per_s": 0.55, "isochoric_heat_capacity_MJ_per_m3_K": 1.45, "heat_carriers": {"median_free_path_nm": 6.6, "median_speed_km_per_s": 1.9, "median_lifetime_ps": 3.7, "percent_of_heat_capacity_that_carries_half_the_heat": 1.3}, "frequency_below_which_heat_is_carried_cm-1": {"50%": 40, "90%": 101}, "percent_of_heat_by_frequency_cm-1": {"0 to 20": 15, "20 to 40": 35, "40 to 60": 21, "60 to 80": 12, "80 to 100": 7, "100 to 120": 3, "120 to 140": 2, "over 140": 5}, "percent_of_heat_by_branch": {"1": 16, "2": 15, "3": 14, "4": 8, "5": 10, "6": 3, "7 to 72": 34}, "modes_that_carry_the_most_heat": [{"branch": 3, "at": "q = (0, 1/13, 0)", "equivalent_wavevectors": 2, "frequency_cm-1": 23, "speed_km_per_s": 3.9, "lifetime_ps": 17, "percent_of_heat": 3.5}, {"branch": 5, "at": "q = (1/7, 1/13, 1/3)", "equivalent_wavevectors": 8, "frequency_cm-1": 40, "speed_km_per_s": 3.6, "lifetime_ps": 5.3, "percent_of_heat": 3.1}, {"branch": 4, "at": "q = (1/7, 0, 1/3)", "equivalent_wavevectors": 4, "frequency_cm-1": 31, "speed_km_per_s": 3.4, "lifetime_ps": 8.7, "percent_of_heat": 2.6}, {"branch": 5, "at": "q = (0, 1/13, 1/3)", "equivalent_wavevectors": 4, "frequency_cm-1": 34, "speed_km_per_s": 3.6, "lifetime_ps": 7.7, "percent_of_heat": 2.5}, {"branch": 3, "at": "q = (1/7, 1/13, 0)", "equivalent_wavevectors": 4, "frequency_cm-1": 31, "speed_km_per_s": 3.8, "lifetime_ps": 5.9, "percent_of_heat": 1.9}, {"branch": 3, "at": "q = (0, 0, 1/3)", "equivalent_wavevectors": 2, "frequency_cm-1": 24, "speed_km_per_s": 3.4, "lifetime_ps": 8.9, "percent_of_heat": 1.8}, {"branch": 1, "at": "q = (0, 0, 1/3)", "equivalent_wavevectors": 2, "frequency_cm-1": 14, "speed_km_per_s": 2.1, "lifetime_ps": 21, "percent_of_heat": 1.6}, {"branch": 2, "at": "q = (1/7, 1/13, 0)", "equivalent_wavevectors": 4, "frequency_cm-1": 18, "speed_km_per_s": 2.2, "lifetime_ps": 15, "percent_of_heat": 1.6}], "heat_capacity_weighted_anharmonic_linewidth_percent_of_frequency": 3.9, "that_linewidth_without_four_phonon_scattering_percent": 2.6, "cubic_forces_at_classical_thermal_displacements_percent_of_harmonic": 30, "four_phonon_percent_of_heat_carrying_phonons_scattering": 16, "tunnelling_percent_of_conductivity": 26}, "structure": {"cell": {"a": 9.051, "b": 4.428, "c": 17}, "sites": [["Ba", "4c", 0.0784, 0.25, 0.2082], ["Sr", "4c", 0.2514, 0.25, 0.9574], ["Mn", "4c", 0.1254, 0.25, 0.6313], ["Se", "4c", 0.0028, 0.25, 0.4024], ["Se", "4c", 0.1869, 0.25, 0.7764], ["Se", "4c", 0.371, 0.25, 0.563]], "relaxed_in": "r²SCAN+rVV10", "starting_structure": "a calculated one from the Open Quantum Materials Database"}, "ground_state": {"method": "r²SCAN+rVV10", "program": "dft", "energy_above_hull_meV_per_atom": 21, "magnetic_order": "antiferromagnetic"}, "notes_on_the_results": {"notes": ["The forces are those of the antiferromagnetic state that was calculated, at 0 K. Its spins then have less symmetry than the crystal, so the fit averages the force constants over their domains, and misses the harmonic forces by 0.3%. Heat that the spins carry is left out, and so is their scattering of phonons. That scattering would lower the lattice's part, above all where the spins are disordered. In our test at 300 K, MnF₂, MnO and MnTe, and NiO and Fe₂O₃ with a U, came out at 0.7 to 1.4 times their measured conductivities, but Cr₂O₃ at 3.4 times.", "The conductivity would be 17% higher without four-phonon scattering, and 1% lower in the relaxation-time approximation.", "Our own correction for the longest sound waves, which phono3py's mesh samples poorly, gives 9% of the conductivity.", "The grains' walls are taken to scatter every phonon. The conductivity in grains includes 0.21 W/(m K) of tunnelling, which was calculated again with the walls' scattering added to the modes' widths. The values by axis within one grain include tunnelling.", "Tunnelling isn't calculated again for the mean values without four-phonon scattering and with one isotope of each element, but is held at 0.21 W/(m K).", "By the fitted force constants, the lowest optical mode at Γ is 34 cm⁻¹, moving the atoms mostly along a, with 51% of its kinetic energy on Ba and 34% on Se (27% on Se2); and the lowest mode of the waves that double the cell, at q = (0, 0, 1/2), is 21 cm⁻¹, moving the atoms mostly along a, with 44% of its kinetic energy on Se (17% on Se2 and 14% on Se1), 31% on Ba and 16% on Sr. Under 40 cm⁻¹ the fit can be off by tens of cm⁻¹, and can hide a weak instability. A mode can be low because its atoms are heavy, so these shares needn't show which atom is held most loosely.", "A separate calculation of its harmonic spectrum, by frozen waves, found no imaginary mode at its own wavevectors.", "The remaining notes are on the crystal's structure and ground state.", "Another structure of this formula, one from OQMD in space group Pnma too but with its atoms arranged differently, lies 9 meV per atom below the crystal."]}, "run_times": {"this_property": ["Drawing of randomly displaced supercells: 2 s on 4 vCPUs (AMD EPYC).", "r²SCAN+rVV10 single point, 32 runs (spin-polarised): from 66 s (144 atoms, 2 k-points) to 13 min (144 atoms, 2×2×2 k-mesh) on 16 vCPUs, summing to 1.9 h.", "r²SCAN+rVV10 single point, out of memory, 2 runs (240 atoms, 2×2×2 k-mesh, spin-polarised): 8 to 11 s each on 16 vCPUs.", "PBEsol+U single point, 2 runs (48 atoms, spin-polarised): 40 s (8 k-points) and 43 s (36 k-points) on 16 vCPUs (Intel Xeon).", "PBEsol+U relaxation (48 atoms, 8 k-points, spin-polarised, 6 steps): 89 s on 16 vCPUs (Intel Xeon).", "PBEsol+U single point with band energies, 2 runs (48 atoms, 36 k-points, spin-polarised): 80 s (bands at 5 k-points) and 97 s (bands at 34 k-points) on 16 vCPUs (AMD EPYC).", "PBEsol+U DFPT permittivity and Born charges with their ground state (48 atoms, 12 k-points, further k-points of its own for the field's response, spin-polarised): 13 min on 16 vCPUs (Intel Xeon).", "phono3py and FourPhonon, phonon Boltzmann transport with three-phonon scattering and randomly sampled four-phonon processes, after a fit of force constants to given forces (24 atoms, 273 three-phonon q-points): 4.4 min on 16 vCPUs (AMD EPYC).", "Together these used 36 vCPU-hours."]}}